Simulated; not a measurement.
{"formula": "Zr3Ru2Ga4", "space_group": "C2/m", "property": "Mössbauer parameters", "of": {"nucleus": "99Ru"}, "method": {"name": "r²SCAN", "program": "dft", "known_error": "In our tests its isomer shifts missed 11 measured ones by 0.06 mm/s on average, of a range of 1.9."}, "notes": ["The parameters are for atoms at rest. Velocities are for the γ ray of 89.4 keV. The coupling is eQVzz, for the excited level's tabulated quadrupole moment Q of +231 mb (Stone, IAEA, INDC(NDS)-0833, 2021).", "The isomer shift is against Ru metal, from the density at the nucleus by a straight line that is fitted to the measured shifts of 11 sites. Four of those are complex ions, which we calculated in salts of our own choice. We haven't compared this nucleus's calculated couplings with measured ones."], "structure": {"cell": {"a": 10.262, "b": 4.183, "c": 7.999, "beta": 113.55}, "sites": [["Zr", "2a", 0, 0, 0], ["Zr", "4i", 0.3528, 0, 0.319], ["Ru", "4i", 0.3224, 0, 0.6501], ["Ga", "4i", 0.07, 0, 0.3919], ["Ga", "4i", 0.2872, 0, 0.9374]], "relaxed_in": "r²SCAN", "starting_structure": "a calculated one from the Alexandria database"}, "values": {"sites": {"Ru": {"isomer_shift_mm_per_s": -0.32, "quadrupole_coupling_mm_per_s": 0.47, "Vzz_1e21_V_per_m2": 6.09, "asymmetry": 0.78, "Vzz_axis": "at 83° to its shortest bond (to Ga)"}}}, "ground_state": {"method": "r²SCAN", "program": "dft", "energy_above_hull_meV_per_atom": 91, "magnetic_order": "none"}, "notes_on_the_results": {"notes": ["By Löwdin's projections, Ru's d orbitals hold 7.41 electrons, and dxy + dx²−y² − (dxz + dyz)/2 − dz² is +0.08, with z along the axis of Vzz. These counts move charge from anions to cations, so they compare only between sites with like neighbours, and to about 0.03 electron. A positive imbalance makes Vzz more positive, but uneven p orbitals, which aren't counted, often outweigh it."]}, "run_times": {"this_property": ["r²SCAN single point with electric field gradients, 2 runs (9 atoms): 17 s (1,323 k-points) and 38 s (2,800 k-points) on 16 vCPUs (AMD EPYC).", "r²SCAN single point (9 atoms, 576 k-points): 18 s on 16 vCPUs (AMD EPYC).", "Together these used 19 vCPU-minutes."]}}